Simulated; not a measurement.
{"formula": "HfMoAl", "space_group": "Pnma", "property": "relaxed structure and formation energy", "method": {"name": "r²SCAN", "program": "dft", "known_error": "On alloys and other crystals with few anions or none in our tests, it missed measured formation enthalpies by 0.05 eV per atom and volumes by 1.5% on average. Its competing phases and elements may have used any of our builds. Put on one zero, their energies agreed within 0.13 meV per atom in nine of ten, but about one magnetic run in fifty ended in another state."}, "notes": ["A learned potential took the relaxation's first steps, and DFT finished it. No distortion of lower symmetry was looked for, except any that an order of spins or orbitals brings, so the crystal may be unstable against one.", "The values with spin–orbit coupling rest on a further run, with no atom moved. All the others leave it out.", "The hull is built from a list of measured and predicted phases of these elements, in the same method. Most of those were relaxed by a learned potential and then loosely by DFT, which in a few left the potential's cell as it was.", "In our tests the cohesive energies of 22 transition metals missed by 0.4 eV per atom on average, and a compound carries its elements' errors in proportion.", "The states at the Fermi level are averaged over about 0.1 eV.", "The formation energy is relative to hcp Hf, bcc Mo and fcc Al."], "values": {"formation_energy_eV_per_atom": -0.306, "energy_above_hull_meV_per_atom": 57, "cohesive_energy_eV_per_atom": 5.5, "band_gap_eV": 0.0, "states_at_fermi_level_per_eV_per_atom": 0.5, "unenhanced_sommerfeld_coefficient_mJ_per_K2_per_mol_of_atoms": 1.18, "density_g_per_cm3": 9.45, "volume_Å3_per_atom": 17.65, "magnetic_order": "none", "formation_energy_with_spin_orbit_eV_per_atom": -0.309, "band_gap_with_spin_orbit_eV": 0.0, "states_at_fermi_level_with_spin_orbit_per_eV_per_atom": 0.5, "dimensions_of_bonding": 3, "is_polar": false, "nearest_neighbours_Å": {"Mo–Al": 2.61, "Hf–Al": 2.8}, "neighbours": {"Hf": "5 Al (2 at 2.80, 2 at 2.81 and 1 at 2.92 Å), 5 Mo (2 at 3.04, 2 at 3.14 and 1 at 3.45 Å) and 4 Hf at 3.40 Å", "Mo": "4 Al (2 at 2.61, 1 at 2.74 and 1 at 2.76 Å), 2 Mo at 2.65 Å and 5 Hf (2 at 3.04, 2 at 3.14 and 1 at 3.45 Å) [2 more Mo at 3.40 Å]", "Al": "4 Mo (2 at 2.61, 1 at 2.74 and 1 at 2.76 Å) and 5 Hf (2 at 2.80, 2 at 2.81 and 1 at 2.92 Å)"}, "shortest_distances_of_other_pairs_Å": {"Al–Al": 3.4}, "lowest_mixture_of_other_formulas": [{"formula": "Hf4Mo3Al5", "space_group": "P-6m2", "share_of_atoms": 0.8, "formation_energy_eV_per_atom": -0.413, "structure_is_from": "our own calculations"}, {"formula": "HfMo2", "space_group": "Fd-3m", "share_of_atoms": 0.2, "formation_energy_eV_per_atom": -0.166, "structure_is_from": "the Materials Project"}], "energy_above_that_mixture_meV_per_atom": 57}, "structure": {"cell": {"a": 7.282, "b": 3.397, "c": 8.563}, "sites": [["Hf", "4c", 0.0575, 0.25, 0.1652], ["Mo", "4c", 0.1169, 0.25, 0.5646], ["Al", "4c", 0.2472, 0.25, 0.8643]], "relaxed_in": "r²SCAN", "before_relaxation": {"source": "a calculated one from the Open Quantum Materials Database", "space_group": "Pnma", "cell": {"a": 7.301, "b": 3.408, "c": 8.587}, "sites": [["Hf", "4c", 0.0579, 0.25, 0.1634], ["Mo", "4c", 0.1172, 0.25, 0.5651], ["Al", "4c", 0.2475, 0.25, 0.8635]]}}, "notes_on_the_results": {"notes": ["Another structure of this formula, one from the Materials Project in space group Amm2, lies 46 meV per atom below the crystal. That structure has a formation energy of −0.352 eV per atom and 17.5 Å³ per atom, and is listed with 12 atoms in its primitive cell. On its own mesh of k-points, that structure's gap is zero in r²SCAN.", "No lower state came from starting with parallel or opposed spins."]}, "run_times": {"relaxation_and_ground_state": ["The learned potential PET-MAD, first guess at the structure, which DFT may not use (12 atoms): 14 s on 4 vCPUs (AMD EPYC).", "r²SCAN single point, 9 runs (12 atoms): from 15 s (168 k-points, light settings) to 56 s (168 k-points, spin-polarised, light settings) on 4 vCPUs (Intel Xeon), summing to 4.9 min.", "r²SCAN single point, 3 runs (spin-polarised, light settings): from 10 s (12 atoms, 168 k-points) to 12 s (24 atoms, 72 k-points) on 16 vCPUs, summing to 34 s.", "r²SCAN relaxation (12 atoms, 192 k-points, 7 steps): 9 s on 16 vCPUs (AMD EPYC).", "r²SCAN single point with band energies (12 atoms, 216 k-points, bands at 204 k-points): 7 s on 16 vCPUs (AMD EPYC).", "r²SCAN single point with density of states (12 atoms, 108 k-points, 864-point k-mesh for the density of states): 25 s on 16 vCPUs (Intel Xeon).", "r²SCAN+SOC single point with density of states (12 atoms, 108 k-points, 864-point k-mesh for the density of states): 43 s on 16 vCPUs (Intel Xeon).", "Together these used 52 vCPU-minutes."]}}